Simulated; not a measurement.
{"step": "N2H4* → NH2NH* + H*", "covered_by": "N(CH3)2*, 4 in the cell, or 3.6 a nm²", "face": "Mo(321)", "about": "Part of a network of reactions for the thermal atomic layer deposition of Mo on itself. The slab was cut from the crystal at rev-vdW-DF2's lattice (a = 3.149 Å), and is 8.2 Å thick, with its lowest 45% of atoms held. It has narrow (110) terraces, between close-packed steps. In rev-vdW-DF2's tests of this slab with Cl, CO and an adatom, a finer k-mesh than the energies' moved an energy of adsorption by up to 0.02 eV (0.9%), a wider cell (where the site was the same) by 0.010 eV (0.5%), and more held layers by 0.007 eV (0.4%), where the percentages are of those energies' mean size.", "method": "Plane-wave PAW DFT in our DFT code. rev-vdW-DF2 made the structures and vibrations, from starts that learned potentials proposed, and r²SCAN+rVV10, optB88-vdW and RPBE are single points on those structures. optB88-vdW is close kin to rev-vdW-DF2, so their agreement shows little. RPBE has no dispersion, so it binds large fragments too weakly, to the slab and to each other. A star marks what is adsorbed. Energies are electronic, with no zero-point energy unless they say so. PET-MAD ran with D3 dispersion. The slab is Mo66, with its lowest 30 atoms held, in a cell of 1.11 nm² by 25 Å, with a dipole correction. Its k-mesh is 2×2 shifted for structures and 3×3 for energies, which are extrapolated from a Gaussian smearing of 0.2 eV. Each energy had a search for lower electronic states. rev-vdW-DF2's also tested for a magnet, and the other methods have spin only where it found one. In a bond or a structure the slab's atoms are marked (s) and the layer's (l), and z is from the slab's highest atom under the layer alone. Atoms count as bonded within 1.22 times the sum of their covalent radii plus 0.1 Å, and hollows of different stacking aren't told apart. Wavenumbers are with the slab held still, so by the reduced mass the stretch of a bond to one of its atoms is too low, by up to about half where that atom is much the lighter. The layer is held still too, so the stretch of a heavy atom's bond to one of its light atoms can be several times too low. The layer's copies are spectators, and whatever the equation names is added to them. Every structure has that same count, which stay whole on the slab but are arranged anew, and its energy is taken against the layer alone, as its own search arranged it, which needn't be the lowest way. What is added can squeeze the spectators into the rest of a small cell, which can cost more than on a wide face at this coverage. Only a metal atom that is added, bare or in a complex, may bond to spectators, and not if one of its ligands is their like. Any other bond to one counts as another species, and so as another step. Whether such a layer would form, or last at a process's temperature, isn't tested here. Each reactant and product is at its lowest found, in a cell of its own with the whole layer.", "the_layer_alone_in_rev-vdW-DF2": {"copies_by_their_bonds": {"N to 2 Mo": 4}}, "search": "The learned potential PET-MAD began 18 scans and 40 guesses with the bonds half made, tried tops in 64 further arrangements of the spectators, and refined the lowest. DFT tried 2 of its lowest paths, and a lower one may exist. Moves between sites, of the spectators too, are taken to be faster than the step.", "known_errors": ["Against 15 barriers of small molecules on Ru, Rh, Ir and NiAl, derived from measurements (three are those of functionals that match molecular beams, one of them RPBE), the mean absolute error was 0.41 eV (46% of the mean size) in rev-vdW-DF2, 0.50 (55%) in r²SCAN+rVV10, 0.35 (39%) in optB88-vdW and 0.16 (18%) in RPBE. On average rev-vdW-DF2 put the 7 from the gas 0.56 eV (77%) too low, the 5 splittings on the surface 0.29 eV (31%) too low and the 3 recombinations 0.28 eV (22%) too high. In rev-vdW-DF2, 29 differences between them of over 0.2 eV (0.87 on average) were 58% off, and 86% had the right sign. So rev-vdW-DF2 missed our pass mark (0.2 eV and 25%, with differences under 50% off and 85% right in sign). RPBE met it. Trends between faces are barely tested. No measured case had a halogen, a precursor or a large ligand, or was on Mo or a silicide.", "That check is of clean faces. Among spectators only two values were checked, water's binding among O on Ru and CO's barrier to burning among O on Rh (with 0.44 of a layer, against the measured 0.5), and the mean absolute error was 0.18 eV (20% of the mean size) in rev-vdW-DF2, 0.33 (37%) in r²SCAN+rVV10, 0.18 (21%) in optB88-vdW and 0.27 (30%) in RPBE. These are too few for a pass.", "A lower arrangement may exist. A fragment that is no step's reactant has seldom had such a start.", "Of 161 random states and tops on covered faces, a search twice as long from another seed found one lower by over 0.1 eV for 29 (18%), by 1.12 eV at most, and only a higher one for 25. It found one for 1 of the 2 that had none.", "In 14 random cases with no spin in the narrower cells, VASP's r²SCAN+rVV10 gave the saddles' heights over their two ends within 0.008 eV of this program's on average (1.0% of their mean size), and 0.04 eV at worst."], "outcome": "The top is a saddle that was converged on DFT's forces, with a negative curvature along its mode. DFT relaxations from its two sides gave the structures before and after it. Those could stop at 0.05 eV/Å, so either may be a shelf and no true minimum.", "top_above_the_reactants_eV": {"covered": {"rev-vdW-DF2": 0.48, "r²SCAN+rVV10": 0.46, "optB88-vdW": 0.54, "RPBE": 0.59, "range": "0.13 eV, 25% of their mean size (0.08 eV without RPBE)"}, "clean": {"rev-vdW-DF2": 0.6, "r²SCAN+rVV10": 0.65, "optB88-vdW": 0.66, "RPBE": 0.81}}, "top_above_the_free_molecule_eV": {"covered": {"rev-vdW-DF2": -0.71, "r²SCAN+rVV10": -0.86, "optB88-vdW": -0.64, "RPBE": 0.61, "range": "1.47 eV, 209% of their mean size (0.22 eV without RPBE)", "signs": "differ, but only by RPBE's"}, "clean": {"rev-vdW-DF2": -1.28, "r²SCAN+rVV10": -1.41, "optB88-vdW": -1.2, "RPBE": -0.33}}, "top_above_the_products_eV": {"covered": {"rev-vdW-DF2": 1.91, "r²SCAN+rVV10": 2.09, "optB88-vdW": 1.97, "RPBE": 1.94, "range": "0.18 eV, 9% of their mean size (0.18 eV without RPBE)"}, "clean": {"rev-vdW-DF2": 1.73, "r²SCAN+rVV10": 1.89, "optB88-vdW": 1.8, "RPBE": 1.84}}, "reaction_energy_eV": {"covered": {"rev-vdW-DF2": -1.43, "r²SCAN+rVV10": -1.62, "optB88-vdW": -1.43, "RPBE": -1.35, "range": "0.27 eV, 19% of their mean size (0.19 eV without RPBE)", "signs": "agree"}, "clean": {"rev-vdW-DF2": -1.14, "r²SCAN+rVV10": -1.24, "optB88-vdW": -1.15, "RPBE": -1.03}}, "rise_of_the_top_from_the_clean_face_eV": {"rev-vdW-DF2": 0.57, "r²SCAN+rVV10": 0.55, "optB88-vdW": 0.56, "RPBE": 0.93, "range": "0.38 eV, 58% of their mean size (0.02 eV without RPBE)", "signs": "agree"}, "rates": {"about": "By transition-state theory, at kT/h over the highest in free energy of the top and the two sides, with no tunnelling, diffusion or count of equivalent paths. Where two fragments meet, a constant is per site, and is to be multiplied by both coverages. The adsorbate's atoms vibrate harmonically on a rigid slab, with imaginary modes and those under 50 cm⁻¹ raised to that, which understates the entropy of what is loosely bound. They leave out the layer's own vibrations and the entropy of its arrangements.", "°C": [200, 300, 400], "forward": {"rev-vdW-DF2_zero_point_change_to_the_top_eV": -0.17, "rev-vdW-DF2_prefactor_over_the_top_at_300_°C_per_s": "6.3e+12", "log10_rate_constant_per_s": {"rev-vdW-DF2": [9.5, 10.1, 10.6], "r²SCAN+rVV10": [9.7, 10.2, 10.7], "optB88-vdW": [8.9, 9.6, 10.1], "RPBE": [8.3, 9.2, 9.7], "range": [1.4, 1.0, 1.0], "range_without_RPBE": [0.8, 0.6, 0.6]}}, "backward": {"rev-vdW-DF2_zero_point_change_to_the_top_eV": -0.06, "rev-vdW-DF2_prefactor_over_the_top_at_300_°C_per_s": "1.4e+13", "log10_rate_constant_per_s": {"rev-vdW-DF2": [-6.7, -3.2, -0.7], "r²SCAN+rVV10": [-8.5, -4.7, -2.0], "optB88-vdW": [-7.2, -3.6, -1.1], "RPBE": [-7.0, -3.4, -0.9], "range": [1.8, 1.5, 1.3], "range_without_RPBE": [1.8, 1.5, 1.3]}}, "from_the_gas": {"about": "Of an ideal gas that is trapped at every collision, and then either leaves or takes this step, on 15 sites a nm². It assumes a free way to where the path begins, which may be a ready hole in the layer, so the real chance may be orders of magnitude lower.", "collisions_per_site_and_s_at_10_Pa": [14000.0, 13000.0, 12000.0], "log10_chance_per_collision_if_the_way_in_is_free": {"rev-vdW-DF2": [0.0, 0.0, 0.0], "r²SCAN+rVV10": [0.0, 0.0, 0.0], "optB88-vdW": [0.0, 0.0, 0.0], "RPBE": [-9.9, -8.9, -8.1], "range": [9.9, 8.9, 8.1], "range_without_RPBE": [0.0, 0.0, 0.0]}}}, "in_rev-vdW-DF2": {"apart": {"N2H4*": "N to 1 Mo (×2)", "H*": "H to 2 Mo", "NH2NH*": "N to 2 Mo; N to 1 Mo"}, "along_the_path": {"before": {"eV_against_the_top_on_the_structures_mesh": -0.47, "parting_N4–H5_Å": 1.03, "bonded": "N to 1 Mo (×2)"}, "top": {"eV_against_the_top_on_the_structures_mesh": 0.0, "parting_N4–H5_Å": 1.31, "bonded": "N to 1 Mo; N to 2 Mo; H to 1 Mo"}, "after": {"eV_against_the_top_on_the_structures_mesh": -1.75, "parting_N4–H5_Å": 3.06, "bonded": "N to 1 Mo; N to 2 Mo; H to 2 Mo"}}, "at_the_top": {"bonds_to_the_slab_Å": {"N1–Mo(s)": [2.29], "N4–Mo(s)": [2.19, 2.56], "H5–Mo(s)": [2.02]}, "own_bonds_Å": {"N1–H2": 1.03, "N1–H3": 1.03, "N1–N4": 1.46, "N4–H5": 1.31, "N4–H6": 1.03}, "bader_charge_e": -0.35, "bader_charges_e": {"N1": -0.75, "H2": 0.37, "H3": 0.37, "N4": -0.76, "H5": 0.05, "H6": 0.36}, "work_function_eV": {"the_layer_alone": 3.26, "with_it": 2.96}, "wavenumbers_cm-1": "1164i 161 223 230 344 420 513 696 889 1004 1064 1217 1248 1343 1510 3241 3281 3369", "to_the_nearest_spectators_Å": ["H6–H(l) 1.92", "H3–H(l) 1.99", "H2–H(l) 1.99"], "structure_Å": "N1 0.00 0.00 1.03; H2 -0.11 -0.94 1.44; H3 0.34 0.66 1.74; N4 -1.29 0.48 0.56; H5 -1.92 -0.65 0.32; H6 -1.88 0.80 1.34; Mo(s) 1.10 0.05 -0.98; Mo(s) -1.96 -0.53 -1.70; Mo(s) -0.97 2.00 -0.98; H(l) -3.66 1.17 1.93; H(l) 2.19 0.28 2.38; H(l) 0.54 -2.75 1.96"}}, "doubts": ["The barrier to getting through the layer from the gas has no estimate here, and may be what limits this step."], "run_times": ["a search for a fragment's layers with the learned potential PET-MAD (156 atoms): 4,475 s on 16 vCPUs (AMD EPYC).", "anneals by molecular dynamics, and relaxations with a learned potential, and not DFT (102 atoms): 119 s on one shared H100.", "relaxations with a learned potential, and not DFT (102 atoms): 2 s on one shared H100.", "rev-vdW-DF2 relaxation of a slab in our DFT code, 4 runs (102 atoms): 130 to 244 s each on 16 vCPUs (AMD EPYC, Intel Xeon).", "rev-vdW-DF2 single point on a slab in our DFT code, with a search for lower electronic states, 3 runs (102 to 108 atoms): 28 to 530 s each on 16 vCPUs (AMD EPYC).", "a search for a fragment's poses with the learned potential PET-MAD (72 atoms): 180 s on 16 vCPUs (AMD EPYC).", "a search for a step's saddles with the learned potential PET-MAD, 2 runs (72 to 108 atoms): 1,062 to 1,066 s each on 16 vCPUs (AMD EPYC).", "a search for a fragment's poses among spectators with the learned potential PET-MAD (108 atoms): 518 s on 16 vCPUs (AMD EPYC).", "rev-vdW-DF2 search for a saddle and its ends in our DFT code, with the learned potential PET-MAD choosing the steps (108 atoms): 1,149 s on 16 vCPUs (Intel Xeon).", "r²SCAN+rVV10 single point on a slab in our DFT code, with a search for lower electronic states, 2 runs (102 to 108 atoms): 228 to 334 s each on 16 vCPUs (AMD EPYC, Intel Xeon).", "optB88-vdW single point on a slab in our DFT code, with a search for lower electronic states, 2 runs (102 to 108 atoms): 95 to 135 s each on 16 vCPUs (AMD EPYC).", "RPBE single point on a slab in our DFT code, with a search for lower electronic states, 2 runs (102 to 108 atoms): 37 to 81 s each on 16 vCPUs (AMD EPYC).", "rev-vdW-DF2 force constants of an adsorbate by finite differences in our DFT code (108 atoms): 636 s on 16 vCPUs (AMD EPYC)."]}